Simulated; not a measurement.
{"series": "on α-cristobalite SiO₂(101) with 4.9 single silanols per nm²: first M(OEt)₄ binds at O–H and loses OEt as EtOH; and in this step H₂O replaces the grafted group's OEt with OH, releasing EtOH", "what_changes": "the central atom M", "about": "These values are gathered from the members' own records, and the series may have further members that aren't given here. A pair of members is compared in the methods that have both. The methods disagree on it if two put it in opposite orders, each by more than any stated margin, and it's otherwise too close to tell if one is within that margin. Signs are counted likewise. A percentage is null where the mean size is within the margin. Agreement between methods doesn't show that they're right.", "quantities": [{"quantity": "the barrier from the lowest earlier minimum on the surface to the saddle, in eV", "methods_and_checks": ["Plane-wave PAW DFT on slabs in VASP 6.6.1, with no zero-point terms. A learned potential proposed the structures, r²SCAN+rVV10 converged them, and any other method is a single point on those. This sort of step missed our check against measurements. Against 4 measured apparent activation energies, of silanes with silica's OH and of water with Al–CH₃, with zero-point terms added, r²SCAN+rVV10 was off by 0.27 eV on average (31% of their mean size), and too low in 2. On the same structures the error was 0.26 eV (30%) in HSE06-D3(BJ), 0.28 eV (33%) in rev-vdW-DF2, 0.48 eV (56%) in RPBE. Of 5 differences over 0.3 eV between those cases, r²SCAN+rVV10 had the right sign in 3, and was off by 0.45 eV (55%) on average. One reference was measured in supercritical CO₂, and one is our slope through two measured rates. No barrier of a metal precursor, or on a nitride, was checked. As a rough test of energies, one molecule's ligand exchanges in r²SCAN+rVV10 released this share of a whole cycle's measured heat, which includes the film's condensation: 72% for Al₂O₃. These checks, and any counts of repeated searches, are from calculations in our DFT code, another code. On our DFT code's structures for 81 cases, VASP's barriers and energies differed from that code's by a mean 0.016 eV in r²SCAN+rVV10 (1.4% of their mean size), by 0.009 eV or less in HSE06-D3(BJ) and RPBE (under 1%), and by 0.031 eV in rev-vdW-DF2 (3%). In the 38 quickest of 64 cases that were repeated whole, r²SCAN+rVV10's values differed by a median 0.013 eV (1%). But three of those searches ended with another path or site, and had values up to fourfold, or 1.5 eV, apart. RPBE has no dispersion term, so can put a state that dispersion binds, as it does a large adsorbed molecule, far too high. The methods' agreement is therefore also counted without it. A value “on a cluster” is a hybrid's on the slab, corrected to the named method on a cluster that is cut from it, and so isn't independent of that hybrid's."], "members": [{"member": "Ge", "note": "Its own record lists a doubt.", "r²SCAN+rVV10": 0.82, "CCSD(T) on a cluster": 1.19, "HSE06-D3(BJ)": 1.02, "rev-vdW-DF2": 0.87, "RPBE": 1.15, "ωB97M-V on a cluster": 1.06}, {"member": "Ti", "r²SCAN+rVV10": 0.28, "CCSD(T) on a cluster": 0.44, "HSE06-D3(BJ)": 0.41, "rev-vdW-DF2": 0.31, "RPBE": 0.51, "ωB97M-V on a cluster": 0.45}], "agreement": {"margin": 0.03, "all methods but CCSD(T) on a cluster and RPBE and ωB97M-V on a cluster": {"on_each_member's_sign": {"agree": 2, "disagree": 0}, "on_each_pair's_order": {"agree": 1, "disagree": 0}}, "all methods": {"on_each_member's_sign": {"agree": 2, "disagree": 0}, "on_each_pair's_order": {"agree": 1, "disagree": 0}}, "HSE06-D3(BJ) against r²SCAN+rVV10": {"on_each_member's_sign": {"agree": 2, "disagree": 0}, "on_each_pair's_order": {"agree": 1, "disagree": 0}, "mean_difference": 0.165, "mean_absolute_difference_as_percent_of_the_mean_size": 30.0, "mean_absolute_difference_in_changes_between_members_as_percent_of_their_mean_size": 13.0}, "rev-vdW-DF2 against r²SCAN+rVV10": {"on_each_member's_sign": {"agree": 2, "disagree": 0}, "on_each_pair's_order": {"agree": 1, "disagree": 0}, "mean_difference": 0.04, "mean_absolute_difference_as_percent_of_the_mean_size": 7.3, "mean_absolute_difference_in_changes_between_members_as_percent_of_their_mean_size": 3.7}, "CCSD(T) on a cluster against r²SCAN+rVV10": {"on_each_member's_sign": {"agree": 2, "disagree": 0}, "on_each_pair's_order": {"agree": 1, "disagree": 0}, "mean_difference": 0.265, "mean_absolute_difference_as_percent_of_the_mean_size": 48.2, "mean_absolute_difference_in_changes_between_members_as_percent_of_their_mean_size": 38.9}, "RPBE against r²SCAN+rVV10": {"on_each_member's_sign": {"agree": 2, "disagree": 0}, "on_each_pair's_order": {"agree": 1, "disagree": 0}, "mean_difference": 0.28, "mean_absolute_difference_as_percent_of_the_mean_size": 50.9, "mean_absolute_difference_in_changes_between_members_as_percent_of_their_mean_size": 18.5}, "ωB97M-V on a cluster against r²SCAN+rVV10": {"on_each_member's_sign": {"agree": 2, "disagree": 0}, "on_each_pair's_order": {"agree": 1, "disagree": 0}, "mean_difference": 0.205, "mean_absolute_difference_as_percent_of_the_mean_size": 37.3, "mean_absolute_difference_in_changes_between_members_as_percent_of_their_mean_size": 13.0}}}, {"quantity": "the largest rise on the whole way from the reactants to the products, any desorption included, in eV", "methods_and_checks": ["Plane-wave PAW DFT on slabs in VASP 6.6.1, with no zero-point terms. A learned potential proposed the structures, r²SCAN+rVV10 converged them, and any other method is a single point on those. This sort of step missed our check against measurements. Against 4 measured apparent activation energies, of silanes with silica's OH and of water with Al–CH₃, with zero-point terms added, r²SCAN+rVV10 was off by 0.27 eV on average (31% of their mean size), and too low in 2. On the same structures the error was 0.26 eV (30%) in HSE06-D3(BJ), 0.28 eV (33%) in rev-vdW-DF2, 0.48 eV (56%) in RPBE. Of 5 differences over 0.3 eV between those cases, r²SCAN+rVV10 had the right sign in 3, and was off by 0.45 eV (55%) on average. One reference was measured in supercritical CO₂, and one is our slope through two measured rates. No barrier of a metal precursor, or on a nitride, was checked. As a rough test of energies, one molecule's ligand exchanges in r²SCAN+rVV10 released this share of a whole cycle's measured heat, which includes the film's condensation: 72% for Al₂O₃. These checks, and any counts of repeated searches, are from calculations in our DFT code, another code. On our DFT code's structures for 81 cases, VASP's barriers and energies differed from that code's by a mean 0.016 eV in r²SCAN+rVV10 (1.4% of their mean size), by 0.009 eV or less in HSE06-D3(BJ) and RPBE (under 1%), and by 0.031 eV in rev-vdW-DF2 (3%). In the 38 quickest of 64 cases that were repeated whole, r²SCAN+rVV10's values differed by a median 0.013 eV (1%). But three of those searches ended with another path or site, and had values up to fourfold, or 1.5 eV, apart. RPBE has no dispersion term, so can put a state that dispersion binds, as it does a large adsorbed molecule, far too high. The methods' agreement is therefore also counted without it. A value “on a cluster” is a hybrid's on the slab, corrected to the named method on a cluster that is cut from it, and so isn't independent of that hybrid's."], "members": [{"member": "Ge", "note": "Its own record lists a doubt.", "r²SCAN+rVV10": 1.13, "CCSD(T) on a cluster": 1.19, "HSE06-D3(BJ)": 1.08, "rev-vdW-DF2": 1.1, "RPBE": 1.15, "ωB97M-V on a cluster": 1.1}, {"member": "Ti", "r²SCAN+rVV10": 1.05, "CCSD(T) on a cluster": 1.06, "HSE06-D3(BJ)": 0.99, "rev-vdW-DF2": 0.98, "RPBE": 0.51, "ωB97M-V on a cluster": 1.0}], "agreement": {"margin": 0.03, "all methods but CCSD(T) on a cluster and RPBE and ωB97M-V on a cluster": {"on_each_member's_sign": {"agree": 2, "disagree": 0}, "on_each_pair's_order": {"agree": 1, "disagree": 0}}, "all methods": {"on_each_member's_sign": {"agree": 2, "disagree": 0}, "on_each_pair's_order": {"agree": 1, "disagree": 0}}, "HSE06-D3(BJ) against r²SCAN+rVV10": {"on_each_member's_sign": {"agree": 2, "disagree": 0}, "on_each_pair's_order": {"agree": 1, "disagree": 0}, "mean_difference": -0.055, "mean_absolute_difference_as_percent_of_the_mean_size": 5.0, "mean_absolute_difference_in_changes_between_members_as_percent_of_their_mean_size": 12.5}, "rev-vdW-DF2 against r²SCAN+rVV10": {"on_each_member's_sign": {"agree": 2, "disagree": 0}, "on_each_pair's_order": {"agree": 1, "disagree": 0}, "mean_difference": -0.05, "mean_absolute_difference_as_percent_of_the_mean_size": 4.6, "mean_absolute_difference_in_changes_between_members_as_percent_of_their_mean_size": 50.0}, "CCSD(T) on a cluster against r²SCAN+rVV10": {"on_each_member's_sign": {"agree": 2, "disagree": 0}, "on_each_pair's_order": {"agree": 1, "disagree": 0}, "mean_difference": 0.035, "mean_absolute_difference_as_percent_of_the_mean_size": 3.2, "mean_absolute_difference_in_changes_between_members_as_percent_of_their_mean_size": 62.5}, "RPBE against r²SCAN+rVV10": {"on_each_member's_sign": {"agree": 2, "disagree": 0}, "on_each_pair's_order": {"agree": 1, "disagree": 0}, "mean_difference": -0.26, "mean_absolute_difference_as_percent_of_the_mean_size": 25.7, "mean_absolute_difference_in_changes_between_members_as_percent_of_their_mean_size": 700.0}, "ωB97M-V on a cluster against r²SCAN+rVV10": {"on_each_member's_sign": {"agree": 2, "disagree": 0}, "on_each_pair's_order": {"agree": 1, "disagree": 0}, "mean_difference": -0.04, "mean_absolute_difference_as_percent_of_the_mean_size": 3.7, "mean_absolute_difference_in_changes_between_members_as_percent_of_their_mean_size": 25.0}}}, {"quantity": "the saddle's energy from the gas, in eV", "methods_and_checks": ["Plane-wave PAW DFT on slabs in VASP 6.6.1, with no zero-point terms. A learned potential proposed the structures, r²SCAN+rVV10 converged them, and any other method is a single point on those. This sort of step missed our check against measurements. Against 4 measured apparent activation energies, of silanes with silica's OH and of water with Al–CH₃, with zero-point terms added, r²SCAN+rVV10 was off by 0.27 eV on average (31% of their mean size), and too low in 2. On the same structures the error was 0.26 eV (30%) in HSE06-D3(BJ), 0.28 eV (33%) in rev-vdW-DF2, 0.48 eV (56%) in RPBE. Of 5 differences over 0.3 eV between those cases, r²SCAN+rVV10 had the right sign in 3, and was off by 0.45 eV (55%) on average. One reference was measured in supercritical CO₂, and one is our slope through two measured rates. No barrier of a metal precursor, or on a nitride, was checked. As a rough test of energies, one molecule's ligand exchanges in r²SCAN+rVV10 released this share of a whole cycle's measured heat, which includes the film's condensation: 72% for Al₂O₃. These checks, and any counts of repeated searches, are from calculations in our DFT code, another code. On our DFT code's structures for 81 cases, VASP's barriers and energies differed from that code's by a mean 0.016 eV in r²SCAN+rVV10 (1.4% of their mean size), by 0.009 eV or less in HSE06-D3(BJ) and RPBE (under 1%), and by 0.031 eV in rev-vdW-DF2 (3%). In the 38 quickest of 64 cases that were repeated whole, r²SCAN+rVV10's values differed by a median 0.013 eV (1%). But three of those searches ended with another path or site, and had values up to fourfold, or 1.5 eV, apart. RPBE has no dispersion term, so can put a state that dispersion binds, as it does a large adsorbed molecule, far too high. The methods' agreement is therefore also counted without it. A value “on a cluster” is a hybrid's on the slab, corrected to the named method on a cluster that is cut from it, and so isn't independent of that hybrid's."], "members": [{"member": "Ge", "note": "Its own record lists a doubt.", "r²SCAN+rVV10": 0.04, "CCSD(T) on a cluster": 0.45, "HSE06-D3(BJ)": 0.27, "rev-vdW-DF2": 0.15, "RPBE": 0.72, "ωB97M-V on a cluster": 0.32}, {"member": "Ti", "r²SCAN+rVV10": -0.46, "CCSD(T) on a cluster": -0.24, "HSE06-D3(BJ)": -0.27, "rev-vdW-DF2": -0.36, "RPBE": 0.22, "ωB97M-V on a cluster": -0.22}], "agreement": {"margin": 0.03, "all methods but CCSD(T) on a cluster and RPBE and ωB97M-V on a cluster": {"on_each_member's_sign": {"agree": 2, "disagree": 0}, "on_each_pair's_order": {"agree": 1, "disagree": 0}}, "all methods": {"on_each_member's_sign": {"agree": 1, "disagree": 1}, "on_each_pair's_order": {"agree": 1, "disagree": 0}}, "HSE06-D3(BJ) against r²SCAN+rVV10": {"on_each_member's_sign": {"agree": 2, "disagree": 0}, "on_each_pair's_order": {"agree": 1, "disagree": 0}, "mean_difference": 0.21, "mean_absolute_difference_as_percent_of_the_mean_size": 84.0, "mean_absolute_difference_in_changes_between_members_as_percent_of_their_mean_size": 8.0}, "rev-vdW-DF2 against r²SCAN+rVV10": {"on_each_member's_sign": {"agree": 2, "disagree": 0}, "on_each_pair's_order": {"agree": 1, "disagree": 0}, "mean_difference": 0.105, "mean_absolute_difference_as_percent_of_the_mean_size": 42.0, "mean_absolute_difference_in_changes_between_members_as_percent_of_their_mean_size": 2.0}, "CCSD(T) on a cluster against r²SCAN+rVV10": {"on_each_member's_sign": {"agree": 2, "disagree": 0}, "on_each_pair's_order": {"agree": 1, "disagree": 0}, "mean_difference": 0.315, "mean_absolute_difference_as_percent_of_the_mean_size": 126.0, "mean_absolute_difference_in_changes_between_members_as_percent_of_their_mean_size": 38.0}, "RPBE against r²SCAN+rVV10": {"on_each_member's_sign": {"agree": 1, "disagree": 1}, "on_each_pair's_order": {"agree": 1, "disagree": 0}, "mean_difference": 0.68, "mean_absolute_difference_as_percent_of_the_mean_size": 272.0, "mean_absolute_difference_in_changes_between_members_as_percent_of_their_mean_size": 0.0}, "ωB97M-V on a cluster against r²SCAN+rVV10": {"on_each_member's_sign": {"agree": 2, "disagree": 0}, "on_each_pair's_order": {"agree": 1, "disagree": 0}, "mean_difference": 0.26, "mean_absolute_difference_as_percent_of_the_mean_size": 104.0, "mean_absolute_difference_in_changes_between_members_as_percent_of_their_mean_size": 8.0}}}, {"quantity": "the adsorption energy, in eV", "methods_and_checks": ["Plane-wave PAW DFT on slabs in VASP 6.6.1, with no zero-point terms. A learned potential proposed the structures, r²SCAN+rVV10 converged them, and any other method is a single point on those. This sort of step missed our check against measurements. Against 4 measured apparent activation energies, of silanes with silica's OH and of water with Al–CH₃, with zero-point terms added, r²SCAN+rVV10 was off by 0.27 eV on average (31% of their mean size), and too low in 2. On the same structures the error was 0.26 eV (30%) in HSE06-D3(BJ), 0.28 eV (33%) in rev-vdW-DF2, 0.48 eV (56%) in RPBE. Of 5 differences over 0.3 eV between those cases, r²SCAN+rVV10 had the right sign in 3, and was off by 0.45 eV (55%) on average. One reference was measured in supercritical CO₂, and one is our slope through two measured rates. No barrier of a metal precursor, or on a nitride, was checked. As a rough test of energies, one molecule's ligand exchanges in r²SCAN+rVV10 released this share of a whole cycle's measured heat, which includes the film's condensation: 72% for Al₂O₃. These checks, and any counts of repeated searches, are from calculations in our DFT code, another code. On our DFT code's structures for 81 cases, VASP's barriers and energies differed from that code's by a mean 0.016 eV in r²SCAN+rVV10 (1.4% of their mean size), by 0.009 eV or less in HSE06-D3(BJ) and RPBE (under 1%), and by 0.031 eV in rev-vdW-DF2 (3%). In the 38 quickest of 64 cases that were repeated whole, r²SCAN+rVV10's values differed by a median 0.013 eV (1%). But three of those searches ended with another path or site, and had values up to fourfold, or 1.5 eV, apart. RPBE has no dispersion term, so can put a state that dispersion binds, as it does a large adsorbed molecule, far too high. The methods' agreement is therefore also counted without it. A value “on a cluster” is a hybrid's on the slab, corrected to the named method on a cluster that is cut from it, and so isn't independent of that hybrid's."], "members": [{"member": "Ge", "note": "Its own record lists a doubt.", "r²SCAN+rVV10": -0.77, "CCSD(T) on a cluster": -0.74, "HSE06-D3(BJ)": -0.75, "rev-vdW-DF2": -0.72, "RPBE": -0.43, "ωB97M-V on a cluster": -0.74}, {"member": "Ti", "r²SCAN+rVV10": -0.73, "CCSD(T) on a cluster": -0.67, "HSE06-D3(BJ)": -0.68, "rev-vdW-DF2": -0.67, "RPBE": -0.28, "ωB97M-V on a cluster": -0.68}], "agreement": {"margin": 0.03, "all methods but CCSD(T) on a cluster and RPBE and ωB97M-V on a cluster": {"on_each_member's_sign": {"agree": 2, "disagree": 0}, "on_each_pair's_order": {"agree": 1, "disagree": 0}}, "all methods": {"on_each_member's_sign": {"agree": 2, "disagree": 0}, "on_each_pair's_order": {"agree": 1, "disagree": 0}}, "HSE06-D3(BJ) against r²SCAN+rVV10": {"on_each_member's_sign": {"agree": 2, "disagree": 0}, "on_each_pair's_order": {"agree": 1, "disagree": 0}, "mean_difference": 0.035, "mean_absolute_difference_as_percent_of_the_mean_size": 4.7, "mean_absolute_difference_in_changes_between_members_as_percent_of_their_mean_size": 75.0}, "rev-vdW-DF2 against r²SCAN+rVV10": {"on_each_member's_sign": {"agree": 2, "disagree": 0}, "on_each_pair's_order": {"agree": 1, "disagree": 0}, "mean_difference": 0.055, "mean_absolute_difference_as_percent_of_the_mean_size": 7.3, "mean_absolute_difference_in_changes_between_members_as_percent_of_their_mean_size": 25.0}, "CCSD(T) on a cluster against r²SCAN+rVV10": {"on_each_member's_sign": {"agree": 2, "disagree": 0}, "on_each_pair's_order": {"agree": 1, "disagree": 0}, "mean_difference": 0.045, "mean_absolute_difference_as_percent_of_the_mean_size": 6.0, "mean_absolute_difference_in_changes_between_members_as_percent_of_their_mean_size": 75.0}, "RPBE against r²SCAN+rVV10": {"on_each_member's_sign": {"agree": 2, "disagree": 0}, "on_each_pair's_order": {"agree": 1, "disagree": 0}, "mean_difference": 0.395, "mean_absolute_difference_as_percent_of_the_mean_size": 52.7, "mean_absolute_difference_in_changes_between_members_as_percent_of_their_mean_size": 275.0}, "ωB97M-V on a cluster against r²SCAN+rVV10": {"on_each_member's_sign": {"agree": 2, "disagree": 0}, "on_each_pair's_order": {"agree": 1, "disagree": 0}, "mean_difference": 0.04, "mean_absolute_difference_as_percent_of_the_mean_size": 5.3, "mean_absolute_difference_in_changes_between_members_as_percent_of_their_mean_size": 50.0}}}, {"quantity": "the reaction energy, in eV", "methods_and_checks": ["Plane-wave PAW DFT on slabs in VASP 6.6.1, with no zero-point terms. A learned potential proposed the structures, r²SCAN+rVV10 converged them, and any other method is a single point on those. This sort of step missed our check against measurements. Against 4 measured apparent activation energies, of silanes with silica's OH and of water with Al–CH₃, with zero-point terms added, r²SCAN+rVV10 was off by 0.27 eV on average (31% of their mean size), and too low in 2. On the same structures the error was 0.26 eV (30%) in HSE06-D3(BJ), 0.28 eV (33%) in rev-vdW-DF2, 0.48 eV (56%) in RPBE. Of 5 differences over 0.3 eV between those cases, r²SCAN+rVV10 had the right sign in 3, and was off by 0.45 eV (55%) on average. One reference was measured in supercritical CO₂, and one is our slope through two measured rates. No barrier of a metal precursor, or on a nitride, was checked. As a rough test of energies, one molecule's ligand exchanges in r²SCAN+rVV10 released this share of a whole cycle's measured heat, which includes the film's condensation: 72% for Al₂O₃. These checks, and any counts of repeated searches, are from calculations in our DFT code, another code. On our DFT code's structures for 81 cases, VASP's barriers and energies differed from that code's by a mean 0.016 eV in r²SCAN+rVV10 (1.4% of their mean size), by 0.009 eV or less in HSE06-D3(BJ) and RPBE (under 1%), and by 0.031 eV in rev-vdW-DF2 (3%). In the 38 quickest of 64 cases that were repeated whole, r²SCAN+rVV10's values differed by a median 0.013 eV (1%). But three of those searches ended with another path or site, and had values up to fourfold, or 1.5 eV, apart. RPBE has no dispersion term, so can put a state that dispersion binds, as it does a large adsorbed molecule, far too high. The methods' agreement is therefore also counted without it. A value “on a cluster” is a hybrid's on the slab, corrected to the named method on a cluster that is cut from it, and so isn't independent of that hybrid's."], "members": [{"member": "Ge", "note": "Its own record lists a doubt.", "r²SCAN+rVV10": 0.14, "HSE06-D3(BJ)": 0.15, "rev-vdW-DF2": 0.16, "RPBE": -0.24}, {"member": "Ti", "r²SCAN+rVV10": 0.2, "HSE06-D3(BJ)": 0.21, "rev-vdW-DF2": 0.2, "RPBE": -0.14}], "agreement": {"margin": 0.03, "all methods but RPBE": {"on_each_member's_sign": {"agree": 2, "disagree": 0}, "on_each_pair's_order": {"agree": 1, "disagree": 0}}, "all methods": {"on_each_member's_sign": {"agree": 0, "disagree": 2}, "on_each_pair's_order": {"agree": 1, "disagree": 0}}, "HSE06-D3(BJ) against r²SCAN+rVV10": {"on_each_member's_sign": {"agree": 2, "disagree": 0}, "on_each_pair's_order": {"agree": 1, "disagree": 0}, "mean_difference": 0.01, "mean_absolute_difference_as_percent_of_the_mean_size": 5.9, "mean_absolute_difference_in_changes_between_members_as_percent_of_their_mean_size": 0.0}, "rev-vdW-DF2 against r²SCAN+rVV10": {"on_each_member's_sign": {"agree": 2, "disagree": 0}, "on_each_pair's_order": {"agree": 1, "disagree": 0}, "mean_difference": 0.01, "mean_absolute_difference_as_percent_of_the_mean_size": 5.9, "mean_absolute_difference_in_changes_between_members_as_percent_of_their_mean_size": 33.3}, "RPBE against r²SCAN+rVV10": {"on_each_member's_sign": {"agree": 0, "disagree": 2}, "on_each_pair's_order": {"agree": 1, "disagree": 0}, "mean_difference": -0.36, "mean_absolute_difference_as_percent_of_the_mean_size": 211.8, "mean_absolute_difference_in_changes_between_members_as_percent_of_their_mean_size": 66.7}}}]}